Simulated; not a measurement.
{"formula": "CuZn", "space_group": "Pm-3m", "property": "orbital make-up of the electronic states", "method": {"name": "r²SCAN, with Löwdin's projections of the states", "program": "our DFT code", "known_error": "In our tests on 61 crystals, our DFT code and VASP agreed within 0.05 eV on a centre and 1 point on a share nine times in ten, but another choice of orbitals often changes a share by 10 to 60% of itself, and typically moves a centre by 0.1 eV, or by 0.3 for an early metal's d and 0.7 for a metal's p."}, "notes": ["Our DFT code projects the states on free atoms' orbitals, made orthogonal by Löwdin's method, and our own script averages over energy, so counts and shares are approximate.", "A shell's centre is the mean energy of the middle 80% of its filled states, over all its element's atoms, and its marks are the means around their 10% and 90% points. Its count includes its share of the bonds, so a formally empty shell has one too.", "In our tests against measurement (in arXiv:1505.05245 and arXiv:2007.11150), r²SCAN put the d states of Zn and Cd 1.6 to 3.2 eV too high.", "Energies are from the Fermi level, and states are counted down to −12 eV, or −17 for Zn 3d. A shell may have gaps between its marks, so its centre is a mean and needn't be a level. Weight in a distant band can pull a mark far out, and the centre too.", "Densities of states are of both spins, and are converged to about 5%, except beside narrow peaks and in dips. Those at the Fermi level are averaged over about 0.1 eV, so beside a steep edge they take in its tail."], "caution": "Some of these results are doubtful; see the notes after them.", "structure": {"cell": {"a": 2.919}, "sites": [["Cu", "1a", 0, 0, 0], ["Zn", "1b", 0.5, 0.5, 0.5]], "relaxed_in": "r²SCAN", "starting_structure": "a calculated one from the Alexandria database"}, "values": {"filled_shells": {"Cu 3d": {"electrons_per_atom": 9.8, "centre_eV": -3.42, "lower_mark_eV": -4.6, "upper_mark_eV": -2.6}, "Zn 3d": {"electrons_per_atom": 10.0, "centre_eV": -7.74, "lower_mark_eV": -8.2, "upper_mark_eV": -7.1}}, "states_at_the_fermi_level_per_eV_per_atom": 0.24, "mean_states_per_eV_per_atom_in_ranges_from_the_fermi_level": {"−1.5 to 0 eV": 0.3, "−0.3 to 0 eV": 0.25, "0 to 0.3 eV": 0.23, "0 to 1.5 eV": 0.19}, "shares_at_the_fermi_level_percent": {"Cu 3d": 15, "Zn 3d": 1, "the rest": 84}, "states_at_the_fermi_level_per_eV_per_atom_of_its_element": {"Cu 3d": 0.068, "Zn 3d": 0.007}}, "ground_state": {"method": "r²SCAN", "program": "our DFT code", "energy_above_hull_meV_per_atom": 2, "magnetic_order": "none"}, "notes_on_the_results": {"notes": ["Within 1.5 eV of the Fermi level the density of states, per eV and atom and averaged over about 0.1 eV, is highest (0.38) at the lower end of that range. Within 1.5 eV of the Fermi level it is lowest (0.15) at the upper end of that range.", "The rest of the states lies in shells that aren't named, such as most elements' outer s, or in no orbital, as between the atoms. At the Fermi level it is so large that the named shells are a poor description. Most metals' empty p shells aren't projected on, so their neighbours' counts and shares take in part of that weight.", "The remaining notes are on the crystal's structure and ground state.", "The crystal's relaxation began in space group P4/mmm with 2 atoms in the primitive cell, and ended within 0.03 Å of the higher symmetry of space group Pm-3m.", "Learned potentials relaxed some other structures of this formula and put them higher, and DFT didn't calculate them, so one may still be lower."]}, "run_times": {"this_property": ["Our DFT code, r²SCAN single point with density of states (2 atoms, 12×12×12 k-mesh, 22×22×22 k-mesh for the density of states): 11 s on 4 vCPUs (AMD EPYC)."]}}